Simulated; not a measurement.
{"formula": "BaBiS2F", "space_group": "P4/nmm", "property": "refractive index and optical absorption", "method": {"name": "r²SCAN with spin–orbit coupling, by independent particles, with the shift that would give HSE06's gap without the coupling, and without excitons, local fields or phonons", "program": "dft", "known_error": "In our tests it missed 15 measured gaps of compounds of Tl, Pb or Bi by 0.4 eV on average, mostly too low, and eight refractive indices were 4% too high."}, "notes": ["Each transition is smeared by 0.1 eV, which limits how well an onset is placed.", "The remaining notes are on the crystal's structure and ground state.", "The ground state's two gaps alone don't show whether spin–orbit coupling has inverted the bands.", "Without spin–orbit coupling, the gap in r²SCAN+rVV10 of a compound of Pb, Bi or Po can be far wider than the real one, as it is in PbTe and Bi₂Te₃.", "With spin–orbit coupling a gap in r²SCAN+rVV10 is usually too narrow, unless the bands are inverted, so it needn't be nearer the real one than the gap without."], "structure": {"origin_choice": 2, "cell": {"a": 4.143, "c": 14.242}, "sites": [["Ba", "2c", 0.25, 0.25, 0.112], ["Bi", "2c", 0.25, 0.25, 0.6244], ["S", "2c", 0.25, 0.25, 0.3909], ["S", "2c", 0.25, 0.25, 0.7979], ["F", "2a", 0.75, 0.25, 0]], "relaxed_in": "r²SCAN+rVV10", "starting_structure": "a calculated one from the Alexandria database"}, "values": {"refractive_index_at_long_wavelengths": 3.39, "electronic_permittivity": 11.8, "refractive_index_at_589_nm": 3.7, "refractive_index_at_589_nm_by_polarisation": {"across c": 4.1, "along c": 2.9}, "birefringence_at_long_wavelengths": 1.213, "birefringence_at_589_nm": 1.198, "abbe_number": null, "onset_of_direct_absorption_at_1_per_μm_eV": 0.85, "onset_above_band_gap_eV": 0.01, "onset_of_direct_absorption_at_10_per_μm_eV": 1.55, "direct_absorption_at_589_nm_per_μm": 39, "efficiency_of_an_ideal_solar_cell_0.5_μm_thick_by_direct_absorption_percent": 26.5}, "ground_state": {"method": "r²SCAN+rVV10", "program": "dft", "energy_above_hull_meV_per_atom": 26, "magnetic_order": "none"}, "notes_on_the_results": {"notes": ["Every transition is moved up by 0.24 eV, which without the coupling would make the least direct gap 1.33 eV, as in HSE06. The coupling narrows r²SCAN's least direct gap by 0.48 eV, to 0.61 eV, which the shift makes 0.85 eV. It narrows r²SCAN's band gap by 0.49 eV, and the same change turns the 1.32 eV in HSE06 into 0.83 eV.", "Some polarisation reaches 1 per μm at 0.85 eV, and at 1.56 eV all of them do, a spread of 0.71 eV. By axis, it is first reached at 0.85 eV across c and 1.56 eV along c.", "Up to 8 eV, the mean ε₂, smoothed, has peaks of 15 at 2.4 eV, 5.7 at 5.3 eV and 4.7 at 7.7 eV.", "Light of 589 nm lies above the direct gap, so the index there is the real part of a complex one, which we haven't tested and which can change fast with the wavelength. The mean index doesn't rise from 656 nm to 486, where it is 4.02 and 2.98, so it has no Abbe number.", "The mean indices, the absorption, its onsets and the efficiency are from n and k averaged over the three principal polarisations, whose permittivities are the eigenvalues of the complex tensor. The electronic permittivity is the mean of those eigenvalues in the static limit, and so needn't be the mean index squared. At 589 nm the three polarisations have indices of 2.90, 4.10 and 4.10, and coefficients 4πk/λ of 6.3, 55 and 55 per μm. Where the polarisations differ much, a real film or powder can be far from their mean, depending on its grains' size and orientation.", "Sunlight (AM1.5G) offers 52.7 mA/cm² above the band gap of 0.83 eV, of which a film 500 nm thick on a mirror, with no reflection at its front, absorbs 52.3. With only the radiative loss of a perfect absorber with that gap, a film's efficiency would be 26.5%.", "Without the coupling, by the same functional and shift, absorption would reach 1 per μm at 1.33 eV, which is 0.01 eV above its band gap of 1.32 eV; the spread between polarisations would be 0.78 eV; at 589 nm the absorption would be 24 per μm and the index 3.90; a film's efficiency would be 32.9%."]}, "run_times": {"this_property": ["r²SCAN single point, 2 runs (10 atoms): 6 s (36 k-points) and 13 s (243 k-points) on 4 vCPUs (AMD EPYC).", "r²SCAN single point with band energies, 6 runs (10 atoms, 36 k-points): from 8 s (bands at 5 k-points) to 12 s (bands at 38 k-points) on 4 vCPUs (AMD EPYC), summing to 60 s.", "HSE06 single point with band energies (10 atoms, 98 k-points, bands at 4 k-points): 31 s on 16 vCPUs (AMD EPYC).", "r²SCAN+SOC single point with band energies (10 atoms, 36 k-points, with a search for the band edges over many further k-points): 10 s on 16 vCPUs (AMD EPYC).", "r²SCAN+SOC ground state and band symmetries (10 atoms, 72 k-points): 29 s on 16 vCPUs (AMD EPYC).", "r²SCAN+SOC single point with independent-particle optics (10 atoms, 128 k-points, 8,192-point k-mesh for the optics, 112 empty bands): 28 min on 32 vCPUs (AMD EPYC).", "r²SCAN single point with independent-particle optics (10 atoms, 128 k-points, 8,192-point k-mesh for the optics, 56 empty bands): 3.5 min on 16 vCPUs (AMD EPYC).", "r²SCAN single point with independent-particle optics (10 atoms, 64 k-points, 56 empty bands): 4.4 min on 4 vCPUs (AMD EPYC).", "Together these used 17 vCPU-hours."]}}